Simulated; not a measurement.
{"formula": "LaNiCuGaSn", "space_group": "P4/nmm", "property": "optical response and colour of a metal", "method": {"name": "r²SCAN", "program": "dft", "known_error": "In our tests on 21 metals, its reflectance near 633 nm missed the measured one by 4 percentage points in the median, but by 19 to 28 in copper, TiN and AuAl₂, and in an earlier test by 38 in VN."}, "notes": ["The spectrum is that of independent particles, without local fields or spin–orbit coupling. The free electrons' damping isn't calculated, but taken as 0.1 eV. The transitions between bands are smeared by 0.1 eV, and their lifetimes, which would smooth peaks and dips, are left out.", "A reflectance is a flat surface's at normal incidence, and the colour is that of its mirror reflection in daylight. They and ε are means over polarisations. The film is free-standing and has that mean ε, and the sunlight is AM1.5G. The sphere is far smaller than the wavelength, and a value for a range is a mean over photon energy.", "r²SCAN puts the filled d bands of Cu too high, so any transitions from them begin too low, in a true metal by some tenths of an eV. r²SCAN misplaces the f levels of La, so the transitions from or to them are unreliable.", "The lowest plasmon is taken as the first energy at which ε₁ rises through zero with an ε₂ under 2, or under 5 if that zero is sharp. The strongest peak of energy loss can lie far higher. Over 8 eV ε₁ often grazes zero, so the plasmon can be many eV wide, and another zero could have counted. Its energy hasn't been tested against measurement."], "values": {"unscreened_plasma_energy_of_free_electrons_eV": 3.84, "least_unscreened_plasma_energy_over_polarisations_eV": 2.81, "polarisation_of_plasmon_and_onset": "across c", "lowest_plasmon_eV": 13.43, "interband_onset_eV": null, "reflectance_percent": {"450 nm": 44, "550 nm": 45, "633 nm": 53, "650 nm": 55}, "permittivity_at_633_nm": {"ε1": -3.2, "ε2": 14}, "interband_ε2": {"0.5 eV": 89, "0.75 eV": 50, "1 eV": 30, "1.25 eV": 21, "1.5 eV": 20, "2 eV": 13, "3 eV": 10, "5 eV": 8.3}, "plasmonic_quality_−ε1/ε2_at_633_nm": 0.24, "colour_CIELAB": {"L*": 74, "a*": 7, "b*": 3, "C*": 7}, "sunlight_absorbed_by_an_opaque_piece_percent": 43, "daylight_through_a_10_nm_film_percent": 36, "width_of_hyperbolic_range_eV": 0.0, "absorption_of_a_small_sphere_in_water_um2_per_um3": {"400 to 700 nm": 20, "700 to 1350 nm": 6.3}, "mean_interband_ε2_from_800_to_2500_nm": 39}, "structure": {"origin_choice": 2, "cell": {"a": 4.4, "c": 10.015}, "sites": [["La", "2c", 0.25, 0.25, 0.2556], ["Ni", "2c", 0.25, 0.25, 0.6033], ["Cu", "2a", 0.75, 0.25, 0], ["Ga", "2b", 0.75, 0.25, 0.5], ["Sn", "2c", 0.25, 0.25, 0.8555]], "relaxed_in": "r²SCAN", "starting_structure": "a calculated one from the Open Quantum Materials Database"}, "ground_state": {"method": "r²SCAN", "program": "dft", "energy_above_hull_meV_per_atom": 8, "magnetic_order": "none"}, "notes_on_the_results": {"notes": ["The free electrons' plasma energy is 3.84 eV (4.3 across c and 2.8 along c). The plasmon is given for light polarised across c, where the crystal conducts best. That polarisation's ε₁ first rises through zero at 2.24 eV, but with an ε₂ of 12 that is too damped to count as a plasmon. The lowest zero that is sharp, or has little loss, is the plasmon at 13.43 eV.", "Up to 8 eV, the mean ε₂ of the transitions between bands has a local peak of 92 at 0.5 eV. For light polarised across c, the ε₂ of the transitions between bands is already over 1 at 0.3 eV, the lowest energy that is looked at, so no onset is given. A clear window, in which it stays under 1 just above the plasmon, is looked for only where the plasmon lies under 5 eV.", "At 633 nm, depending on the polarisation, it reflects 51% across c and 59% along c, a contrast of 8 points.", "The absorption of a small sphere of it in water has no strong, clear peak between 0.5 and 5 eV, but rises to 62 μm² per μm³ by 5 eV. The sphere's plasmon needs ε₁ near −3.5 and a small ε₂.", "From 2.80 eV to 3.21 eV, ε₁ is negative for one polarisation and positive for another, and that is the widest of several such stretches. But to count as hyperbolic it has to be larger in size than ε₂ in both, and no such range is 0.05 eV wide. Within that stretch it comes nearest at 2.96 eV, where ε is −1.1 + 12i across c and 2.8 + 8.6i along c."]}, "run_times": {"this_property": ["r²SCAN single point with independent-particle optics (10 atoms, 294 k-points, 147-point k-mesh for the optics, 169 bands, k·p interpolation between the k-points): 1.8 min on 4 vCPUs (AMD EPYC)."]}}